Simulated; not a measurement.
{"formula": "MoRh6Pt2", "space_group": "C2/m", "property": "orbital make-up of the electronic states", "method": {"name": "r²SCAN, with Löwdin's projections of the states", "program": "our DFT code", "known_error": "In our tests on 61 crystals, our DFT code and VASP agreed within 0.05 eV on a centre and 1 point on a share nine times in ten, but another choice of orbitals often changes a share by 10 to 60% of itself, and typically moves a centre by 0.1 eV, or by 0.3 for an early metal's d and 0.7 for a metal's p."}, "notes": ["Our DFT code projects the states on free atoms' orbitals, made orthogonal by Löwdin's method, and our own script averages over energy, so counts and shares are approximate.", "A shell's centre is the mean energy of the middle 80% of its filled states, over all its element's atoms, and its marks are the means around their 10% and 90% points. Its count includes its share of the bonds, so a formally empty shell has one too.", "Energies are from the Fermi level, and states are counted down to −12 eV, or −17 for Mo 4d. A shell may have gaps between its marks, so its centre is a mean and needn't be a level. Weight in a distant band can pull a mark far out, and the centre too.", "Densities of states are of both spins, and are converged to about 5%, except beside narrow peaks and in dips. Those at the Fermi level are averaged over about 0.1 eV, so beside a steep edge they take in its tail.", "The rest of the states lies in shells that aren't named, such as most elements' outer s, or in no orbital, as between the atoms. Most metals' empty p shells aren't projected on, so their neighbours' counts and shares take in part of that weight.", "These states are calculated without spin–orbit coupling, which would split Pt 5d."], "values": {"filled_shells": {"Mo 4d": {"electrons_per_atom": 5.0, "centre_eV": -3.31, "lower_mark_eV": -6.1, "upper_mark_eV": -0.8}, "Rh 4d": {"electrons_per_atom": 8.2, "centre_eV": -2.97, "lower_mark_eV": -5.6, "upper_mark_eV": -0.7}, "Pt 5d": {"electrons_per_atom": 8.8, "centre_eV": -4.07, "lower_mark_eV": -6.0, "upper_mark_eV": -1.1}}, "states_at_the_fermi_level_per_eV_per_atom": 0.99, "mean_states_per_eV_per_atom_in_ranges_from_the_fermi_level": {"−1.5 to 0 eV": 1.18, "−0.3 to 0 eV": 0.98, "0 to 0.3 eV": 1.03, "0 to 1.5 eV": 0.95}, "shares_at_the_fermi_level_percent": {"Rh 4d": 72, "Pt 5d": 17, "Mo 4d": 6, "the rest": 6}, "states_at_the_fermi_level_per_eV_per_atom_of_its_element": {"Mo 4d": 0.49, "Rh 4d": 1.06, "Pt 5d": 0.75}}, "structure": {"cell": {"a": 8.585, "b": 3.85, "c": 8.138, "beta": 108.11}, "sites": [["Mo", "2a", 0, 0, 0], ["Rh", "4i", 0.0008, 0, 0.3302], ["Rh", "4i", 0.335, 0, 0.1107], ["Rh", "4i", 0.3382, 0, 0.4485], ["Pt", "4i", 0.3353, 0, 0.7786]], "relaxed_in": "r²SCAN", "starting_structure": "a calculated one from the Alexandria database"}, "ground_state": {"method": "r²SCAN", "program": "our DFT code", "energy_above_hull_meV_per_atom": 43, "magnetic_order": "none"}, "notes_on_the_results": {"notes": ["Within 1.5 eV of the Fermi level the density of states, per eV and atom and averaged over about 0.1 eV, is highest (1.39) at the lower end of that range. Within 1.5 eV of the Fermi level it is lowest (0.71) at the upper end of that range.", "The remaining notes are on the crystal's structure and ground state.", "The crystal lies 43 meV per atom above another structure of this formula, one from our own calculations in space group Fmm2."]}, "run_times": {"this_property": ["Our DFT code, r²SCAN single point with density of states (9 atoms, 500 k-points, 3,249-point k-mesh for the density of states): 45 s on 16 vCPUs (AMD EPYC)."]}}